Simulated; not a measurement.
{"material": "amorphous Al₀.₉P₀.₁O₁.₆ on 4H-SiC", "family": "amorphous insulators on GaN and silicon carbide", "design": {"channel": "4H-SiC", "host": "Al", "guest": "P", "share": 0.1, "nitrogen": 0}, "what": "one cell of amorphous Al₀.₉P₀.₁O₁.₆", "formula": "Al43O77P5", "method": "Quenched from the melt with the learned potential PET-MAD, which also gave the vibrations, and relaxed with its cell in r²SCAN (our DFT code). The gap with vibrations is from one snapshot, so its difference from the gap at rest is noisy. A gap is at Γ. It passes over one filled level for every 20 anions, and up to as many empty ones that are spread over fewer than ten atoms. Our DFT code is version 0.2.0, and VASP is version 6.6.1, in our patched build r10. PET-MAD gives forces in two ways, as the gradient of its energy and by a quicker direct prediction, which needn't agree with it. This cell was quenched with the gradient, and the glasses in the method's own check against measurements with the direct forces. The optical permittivity is from r²SCAN in VASP.", "check_against_measurements": {"summary": "Barriers for holes were compared with 18 photoemission values from three groups, mostly of simple oxides on GaN. A change of insulator within one group's values was 0.63 eV off, against 1.03 eV for predicting no change, but among the metal oxides alone it was hardly better than predicting no change. Barriers for electrons failed the same check (1.6 eV off, no better than no change), and oxynitrides, the interface's own dipole and the other properties are unchecked.", "properties": {"barrier for holes": {"bar": "missed, with an error in a change of 0.63 eV, where 0.5 was allowed and predicting no change gives 1.03", "least_change_taken_as_resolved": "0.65 eV"}}, "failed": {"barrier for electrons": "an error in a change of 1.63 eV, against a bar of 0.50 and 1.60 for predicting no change"}}, "known_limit": "Against 12 measured cases on GaN and SiC, ten of this method's conduction edges were within about 0.8 eV, as often high as low. MgO's was about 3 eV too low, and that of an oxide of Al and Ti 1.5 eV too high. So a change in the barrier for electrons between insulators was no better than predicting none.", "caveats": ["By our own rule, a cell is partly crystallised if its cations' strongest Bragg peak is over half a perfect crystal's. Glassy ones have 0.15 to 0.4 of it, and some lie between.", "The hybrid's gaps of these glasses can miss those of real films by about 2 eV either way. Silica's is 9.9 eV against a measured 8.9 (Afanas'ev and Stesmans, 2000), and MgO's barriers on GaN are 2.3 eV for holes and 0.1 for electrons, against a measured 1.2 and 2.8 (Supardan and colleagues, 2019)."], "quench_ps": 13.8, "partly_crystallised": false, "density_g_cm3": 2.647, "optical_permittivity_zz": 2.419, "gap_ev": {"r2scan": 4.597, "hse06": 5.685, "dielectric_dependent_pbe0": 8.098, "dielectric_dependent_pbe0_with_vibrations": 7.816}, "cations": {"Al": {"anions_around": 4.395, "median_bond_angstrom": 1.795}, "P": {"anions_around": 4.0, "median_bond_angstrom": 1.531}}, "largest_force_left_ev_angstrom": 0.05, "structure_from_learned_potential": {"lattice_angstrom": [[11.715, 0.0, 0.0], [0.0, 11.715, 0.0], [0.0, 0.0, 11.715]], "sites_fractional": [["Al", 0.8728, 0.0353, 0.047], ["O", 0.3986, 0.5359, 0.6555], ["O", 0.1193, 0.7362, 0.9822], ["O", 0.3561, 0.8929, 0.3864], ["Al", 0.8675, 0.5844, 0.7785], ["Al", 0.728, 0.9612, 0.8183], ["O", 0.7224, 0.6087, 0.7528], ["Al", 0.6617, 0.0781, 0.168], ["Al", 0.3801, 0.3552, 0.384], ["Al", 0.3493, 0.9064, 0.5375], ["Al", 0.0353, 0.2258, 0.0839], ["O", 0.9251, 0.5665, 0.6338], ["O", 0.8348, 0.3866, 0.5344], ["O", 0.3585, 0.2687, 0.5052], ["O", 0.89, 0.4614, 0.863], ["Al", 0.5136, 0.828, 0.092], ["Al", 0.0625, 0.7144, 0.8403], ["O", 0.8568, 0.1799, 0.5758], ["Al", 0.2728, 0.7179, 0.2264], ["Al", 0.2438, 0.0924, 0.7127], ["O", 0.7935, 0.1302, 0.1268], ["Al", 0.5633, 0.6156, 0.1499], ["O", 0.7214, 0.9861, 0.492], ["O", 0.3654, 0.0877, 0.0026], ["O", 0.9995, 0.7838, 0.3561], ["O", 0.124, 0.5974, 0.7624], ["O", 0.6115, 0.0812, 0.3157], ["P", 0.8911, 0.7098, 0.3454], ["O", 0.5792, 0.1638, 0.5465], ["O", 0.1809, 0.6129, 0.5547], ["O", 0.2318, 0.4195, 0.417], ["O", 0.3186, 0.6745, 0.3628], ["O", 0.188, 0.2425, 0.0787], ["Al", 0.6757, 0.9497, 0.3553], ["O", 0.0574, 0.1679, 0.217], ["O", 0.0669, 0.3462, 0.8474], ["O", 0.1224, 0.8044, 0.7315], ["O", 0.6995, 0.7789, 0.6233], ["O", 0.3061, 0.572, 0.9792], ["Al", 0.4519, 0.0073, 0.7377], ["Al", 0.3923, 0.6884, 0.9194], ["O", 0.3356, 0.6999, 0.7846], ["O", 0.1261, 0.991, 0.3646], ["Al", 0.8584, 0.0279, 0.5537], ["Al", 0.48, 0.3229, 0.1754], ["Al", 0.1667, 0.3183, 0.739], ["O", 0.1837, 0.208, 0.637], ["Al", 0.4356, 0.0816, 0.1356], ["Al", 0.2193, 0.2105, 0.2356], ["Al", 0.6347, 0.0261, 0.6118], ["O", 0.5872, 0.8336, 0.3854], ["O", 0.4019, 0.8339, 0.9814], ["O", 0.4228, 0.7648, 0.1989], ["O", 0.3105, 0.0761, 0.2248], ["O", 0.983, 0.9259, 0.5664], ["O", 0.5933, 0.0194, 0.7713], ["Al", 0.2797, 0.5565, 0.4503], ["O", 0.7423, 0.9353, 0.2219], ["O", 0.1662, 0.9605, 0.9842], ["Al", 0.4374, 0.6846, 0.6527], ["Al", 0.7914, 0.8197, 0.1426], ["O", 0.9111, 0.5908, 0.395], ["O", 0.4736, 0.4836, 0.8499], ["O", 0.5225, 0.4652, 0.1301], ["O", 0.3409, 0.3061, 0.2433], ["Al", 0.0914, 0.8576, 0.0746], ["Al", 0.4337, 0.4807, 0.9981], ["O", 0.3927, 0.1401, 0.7033], ["Al", 0.4563, 0.7569, 0.3563], ["Al", 0.0993, 0.93, 0.6587], ["O", 0.1884, 0.613, 0.1761], ["O", 0.5022, 0.6363, 0.0106], ["O", 0.8554, 0.7047, 0.2195], ["O", 0.4829, 0.9518, 0.5988], ["P", 0.8543, 0.2694, 0.4808], ["O", 0.9934, 0.1132, 0.9899], ["Al", 0.4577, 0.2322, 0.6077], ["O", 0.7091, 0.8117, 0.8318], ["Al", 0.6637, 0.7382, 0.4836], ["Al", 0.105, 0.0741, 0.9004], ["O", 0.9566, 0.3401, 0.0295], ["P", 0.4177, 0.4381, 0.7415], ["P", 0.9925, 0.4161, 0.9294], ["O", 0.3971, 0.3328, 0.0187], ["O", 0.5126, 0.6845, 0.5099], ["Al", 0.0078, 0.9201, 0.4157], ["O", 0.9222, 0.0423, 0.4031], ["Al", 0.6136, 0.2058, 0.3996], ["Al", 0.1696, 0.5972, 0.0342], ["O", 0.7803, 0.0064, 0.6859], ["Al", 0.1976, 0.2975, 0.5078], ["O", 0.327, 0.7691, 0.5919], ["Al", 0.2217, 0.6986, 0.6832], ["O", 0.7774, 0.9826, 0.9516], ["O", 0.2143, 0.1789, 0.8588], ["O", 0.7989, 0.7726, 0.415], ["O", 0.5299, 0.3162, 0.337], ["Al", 0.0364, 0.1409, 0.3622], ["O", 0.4246, 0.4892, 0.4388], ["O", 0.3246, 0.9677, 0.8019], ["Al", 0.8361, 0.5312, 0.5134], ["O", 0.1986, 0.8503, 0.1917], ["O", 0.5419, 0.7182, 0.7528], ["O", 0.5585, 0.6249, 0.3001], ["O", 0.9198, 0.7033, 0.8429], ["Al", 0.5546, 0.5542, 0.4316], ["O", 0.231, 0.9806, 0.5967], ["O", 0.1164, 0.3951, 0.6155], ["O", 0.3032, 0.3805, 0.7714], ["Al", 0.0762, 0.5351, 0.6324], ["O", 0.4996, 0.3532, 0.685], ["O", 0.7556, 0.2494, 0.3976], ["Al", 0.2994, 0.2274, 0.9779], ["O", 0.5409, 0.1883, 0.139], ["O", 0.0933, 0.0362, 0.76], ["O", 0.0608, 0.5142, 0.9805], ["O", 0.9678, 0.2683, 0.4173], ["Al", 0.2511, 0.9555, 0.2949], ["O", 0.6949, 0.5775, 0.4863], ["P", 0.6718, 0.7285, 0.7412], ["Al", 0.3149, 0.9539, 0.9478], ["O", 0.1751, 0.2062, 0.3861], ["O", 0.6493, 0.7524, 0.1145], ["O", 0.5384, 0.9729, 0.1224], ["O", 0.9395, 0.8937, 0.0937]]}, "structure_after_r2scan": {"lattice_angstrom": [[11.451, 0.091, 0.037], [0.091, 11.893, 0.091], [0.037, 0.091, 11.734]], "sites_fractional": [["Al", 0.8725, 0.0332, 0.0457], ["O", 0.4114, 0.5333, 0.6559], ["O", 0.1187, 0.7361, 0.9818], ["O", 0.3562, 0.8907, 0.3854], ["Al", 0.8632, 0.5857, 0.7828], ["Al", 0.727, 0.9646, 0.817], ["O", 0.7151, 0.6143, 0.7608], ["Al", 0.6624, 0.0759, 0.169], ["Al", 0.378, 0.357, 0.3811], ["Al", 0.3484, 0.9055, 0.5359], ["Al", 0.0316, 0.2231, 0.0841], ["O", 0.921, 0.564, 0.6386], ["O", 0.8362, 0.3856, 0.5339], ["O", 0.3572, 0.2757, 0.5066], ["O", 0.885, 0.4655, 0.87], ["Al", 0.5169, 0.8288, 0.0923], ["Al", 0.0586, 0.715, 0.8424], ["O", 0.8531, 0.1791, 0.5762], ["Al", 0.2708, 0.7197, 0.2266], ["Al", 0.2379, 0.094, 0.7076], ["O", 0.7965, 0.127, 0.1289], ["Al", 0.5644, 0.6123, 0.148], ["O", 0.7216, 0.9833, 0.4917], ["O", 0.3663, 0.087, 0.9965], ["O", 0.0086, 0.785, 0.3621], ["O", 0.1189, 0.5996, 0.7637], ["O", 0.6132, 0.0798, 0.3164], ["P", 0.9002, 0.7104, 0.3517], ["O", 0.5792, 0.1621, 0.5438], ["O", 0.182, 0.6122, 0.5572], ["O", 0.2261, 0.4224, 0.4137], ["O", 0.3164, 0.6756, 0.363], ["O", 0.1875, 0.2396, 0.0758], ["Al", 0.6758, 0.9476, 0.3565], ["O", 0.0561, 0.1711, 0.2191], ["O", 0.0683, 0.354, 0.8492], ["O", 0.1183, 0.8049, 0.7338], ["O", 0.6999, 0.7783, 0.6242], ["O", 0.3077, 0.5719, 0.9818], ["Al", 0.4482, 0.0065, 0.7332], ["Al", 0.3952, 0.6875, 0.9184], ["O", 0.332, 0.691, 0.785], ["O", 0.1277, 0.9933, 0.3628], ["Al", 0.8584, 0.0293, 0.5527], ["Al", 0.4799, 0.3205, 0.173], ["Al", 0.1666, 0.3175, 0.7392], ["O", 0.1756, 0.21, 0.6351], ["Al", 0.4354, 0.0818, 0.1297], ["Al", 0.2189, 0.2114, 0.2343], ["Al", 0.6338, 0.0255, 0.61], ["O", 0.589, 0.831, 0.3851], ["O", 0.4056, 0.8322, 0.979], ["O", 0.4228, 0.7654, 0.1978], ["O", 0.3107, 0.0762, 0.2213], ["O", 0.9828, 0.9256, 0.5663], ["O", 0.5903, 0.0213, 0.7688], ["Al", 0.2765, 0.556, 0.4468], ["O", 0.7437, 0.9314, 0.2234], ["O", 0.166, 0.9594, 0.9818], ["Al", 0.4362, 0.6822, 0.6538], ["Al", 0.7948, 0.8163, 0.1467], ["O", 0.9226, 0.5924, 0.4018], ["O", 0.4796, 0.4764, 0.8503], ["O", 0.522, 0.4631, 0.1309], ["O", 0.3372, 0.3087, 0.2412], ["Al", 0.0928, 0.8563, 0.0719], ["Al", 0.4363, 0.4781, 0.9973], ["O", 0.389, 0.1385, 0.698], ["Al", 0.457, 0.7557, 0.3549], ["Al", 0.0974, 0.9303, 0.6616], ["O", 0.1834, 0.6189, 0.1779], ["O", 0.5081, 0.6315, 0.0071], ["O", 0.8649, 0.7058, 0.226], ["O", 0.4825, 0.9521, 0.596], ["P", 0.8546, 0.2695, 0.4824], ["O", 0.993, 0.1132, 0.9908], ["Al", 0.4578, 0.2327, 0.6071], ["O", 0.707, 0.8175, 0.8316], ["Al", 0.6652, 0.7368, 0.4857], ["Al", 0.1049, 0.075, 0.899], ["O", 0.9541, 0.3397, 0.0309], ["P", 0.4244, 0.4344, 0.7415], ["P", 0.9915, 0.4186, 0.9335], ["O", 0.3978, 0.3313, 0.0168], ["O", 0.5112, 0.6837, 0.5091], ["Al", 0.0096, 0.9216, 0.4166], ["O", 0.9225, 0.0449, 0.4045], ["Al", 0.6139, 0.2036, 0.3971], ["Al", 0.1681, 0.5977, 0.037], ["O", 0.7819, 0.0061, 0.6846], ["Al", 0.1922, 0.3002, 0.5059], ["O", 0.3247, 0.7715, 0.5943], ["Al", 0.2179, 0.6988, 0.6834], ["O", 0.7763, 0.9887, 0.9483], ["O", 0.2115, 0.181, 0.8548], ["O", 0.8042, 0.7711, 0.4203], ["O", 0.5288, 0.3121, 0.333], ["Al", 0.0399, 0.1399, 0.3641], ["O", 0.4244, 0.4884, 0.4349], ["O", 0.3205, 0.9681, 0.8001], ["Al", 0.8395, 0.5289, 0.5149], ["O", 0.1989, 0.8528, 0.1896], ["O", 0.5356, 0.7292, 0.7544], ["O", 0.559, 0.6244, 0.2982], ["O", 0.9137, 0.7023, 0.8465], ["Al", 0.5546, 0.5561, 0.4312], ["O", 0.2286, 0.9819, 0.5955], ["O", 0.1168, 0.398, 0.6168], ["O", 0.3058, 0.3798, 0.769], ["Al", 0.0761, 0.5352, 0.6363], ["O", 0.5059, 0.3471, 0.6862], ["O", 0.7564, 0.2526, 0.3967], ["Al", 0.2998, 0.2281, 0.9732], ["O", 0.5412, 0.1858, 0.1367], ["O", 0.089, 0.0365, 0.76], ["O", 0.0592, 0.5133, 0.9871], ["O", 0.9731, 0.2666, 0.4225], ["Al", 0.2532, 0.9557, 0.2909], ["O", 0.6971, 0.578, 0.486], ["P", 0.669, 0.7346, 0.7442], ["Al", 0.3179, 0.9533, 0.9457], ["O", 0.1796, 0.2057, 0.3863], ["O", 0.6532, 0.7507, 0.1143], ["O", 0.539, 0.9718, 0.1219], ["O", 0.9384, 0.8913, 0.0913]]}, "run_times": ["r²SCAN and HSE06 on the channel's crystal in our DFT code (8 atoms): 8 s on 16 vCPUs (Intel Xeon).", "melt and quench of the insulator on the channel with PET-MAD, 10 runs (294 atoms): 585 to 1,849 s each on 16 vCPUs (AMD EPYC, Intel Xeon).", "r²SCAN relaxation of the stack in our DFT code, 10 runs (390 atoms): 152 to 648 s each on 16 vCPUs (Intel Xeon).", "melt, quench and vibrations of the glass with PET-MAD, on its energy's gradient, 6 runs (125 atoms): 3,792 to 4,442 s each on 4 vCPUs (AMD EPYC).", "r²SCAN relaxation of the glass in our DFT code, 6 runs (125 atoms): 90 to 235 s each on 16 vCPUs (AMD EPYC, Intel Xeon).", "levels of the glass in our DFT code, once with HSE06 and twice with dielectric-dependent PBE0, 6 runs (125 atoms): 140 to 369 s each on 16 vCPUs (AMD EPYC, Intel Xeon)."]}